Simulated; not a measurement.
{"formula": "Ag3PdF8", "space_group": "C222", "property": "magnetic ordering temperature, exchange couplings and magnons", "method": {"name": "r²SCAN linear response, with a classical Monte Carlo", "program": "The DFT code and UppASD 6.0.2"}, "notes": ["These values belong to the calculated collinear order, which may well not be the real one, and another order would have others.", "The spins are turned slightly, with all the electrons free to relax, and the energy is mapped on E = −Σ J e·e over pairs of unit vectors, so a positive J favours parallel spins.", "The Curie–Weiss temperature is much rougher than an ordering temperature, and can have the wrong sign where couplings compete.", "A coupling's neighbours are the number of such pairs that an atom of its first site has, on average.", "An element's sites are numbered as they come in the structure.", "The remaining notes are on the crystal's structure and ground state.", "Without a U, r²SCAN can turn an insulating oxide or halide with moments into a metal.", "r²SCAN can give a metal moments that are too large, or that the real one lacks, and can choose the wrong order."], "caution": "Some of these results are doubtful; see the notes after them.", "values": {"curie_temperature_K": 22, "mean_field_temperature_K": 31, "curie_weiss_temperature_K": 31, "model_keeps_the_order": true, "magnon_bandwidth_meV": 24, "mean_spins_with_what_they_induce_μB": {"Ag1": 0.94}, "chief_couplings": [{"pair": "Ag1–Ag1", "distance_Å": 5.57, "neighbours": 2, "J_meV": 1.29}, {"pair": "Ag1–Ag1", "distance_Å": 6.08, "neighbours": 4, "J_meV": 1.0}, {"pair": "Ag1–Ag1", "distance_Å": 6.86, "neighbours": 2, "J_meV": 0.33}, {"pair": "Ag1–Ag1", "distance_Å": 8.84, "neighbours": 4, "J_meV": 0.09}, {"pair": "Ag1–Ag1", "distance_Å": 9.16, "neighbours": 8, "J_meV": 0.13}, {"pair": "Ag1–Ag1", "distance_Å": 9.95, "neighbours": 4, "J_meV": 0.09}]}, "structure": {"cell": {"a": 5.573, "b": 10.806, "c": 6.856}, "sites": [["Ag", "2a", 0, 0, 0], ["Ag", "4k", 0.25, 0.25, 0.7568], ["Pd", "2d", 0, 0, 0.5], ["F", "4g", 0, 0.1956, 0], ["F", "4h", 0, 0.1795, 0.5], ["F", "8l", 0.2352, 0.0055, 0.7044]], "relaxed_in": "r²SCAN", "starting_structure": "a calculated one from the Alexandria database"}, "ground_state": {"method": "r²SCAN", "program": "dft", "energy_above_hull_meV_per_atom": 83, "magnetic_order": "ferromagnetic", "kind_of_order_is_decided_in_this_method": false}, "notes_on_the_results": {"notes": ["An oxide or a halide without a gap is often a false metal, whose couplings can be far from the real crystal's.", "In this calculation it is a metal. The moments on Ag2 (0.13 μB) and F1 (0.11 μB) count as induced, and not as spins. Induced moments are by Hirshfeld's partitioning. Divalent silver is like divalent copper, for which KCuF₃ came out over four times too warm, and it has hardly been tested here.", "All of one atom's couplings add up to: Ag1 +8.11 meV. The model fades them out between 12 and 24 Å, and each sum is of the faded ones, though the chief couplings are given whole.", "This order isn't quite stable in the model, but cooling it in UppASD finds nothing that is lower by a thousandth of its energy.", "In one direction its order has next to no stiffness, since its layers or chains are hardly coupled or since couplings cancel, and a lone layer or chain of such spins never quite orders. So the Monte Carlo's figure is only an estimate: the temperature at which the order spreads across the finite sample that was simulated, or across one of its layers. Whether and where the real crystal orders would depend on its anisotropy and on quantum fluctuations, which are left out.", "The magnons are from linear spin-wave theory without anisotropy, and some spins twist almost freely, at least in one direction, so no stiffness is given for the long waves. The higher magnons would be broadened by the electrons' spin flips. The model holds these small moments at a fixed size, so its magnons may be far off.", "The response is on a k-mesh of 600 points, with a smearing of 0.1 eV.", "Moments this small change their size as they turn, which the model leaves out, so the temperatures may be wrong by a factor of two or more.", "A metal's distant couplings converge slowly. In our test on 142 metals of up to 16 atoms, by the force theorem, a k-mesh 1.5 times as fine, with the couplings faded out by 36 Å, changed the mean-field temperature by a median 1%. It changed those stiffnesses and magnon speeds that we would give as values by a median 3%, and one in ten by over 14%, and it reversed the order's stability against small turns in 9 of the metals.", "The remaining notes are on the crystal's structure and ground state.", "The crystal lies 83 meV per atom above another structure of this formula, one built by analogy with a form of CeAg₃F₈, in space group R-3m.", "The magnetic order is undecided, since the lowest states are too close to rank with confidence."]}, "run_times": {"this_property": ["r²SCAN single point (12 atoms, 72 k-points, spin-polarised, light settings): 19 s on 4 vCPUs (Intel Xeon).", "r²SCAN single point with exchange couplings (12 atoms, 600 k-points, spin-polarised): 6.3 min on 16 vCPUs (Intel Xeon).", "UppASD, classical Heisenberg Monte Carlo temperature scan with the model's ground state and spin waves (1 spin and 141 couplings per cell, supercells of some thousands of spins): 3.2 min on 2 vCPUs (AMD EPYC).", "Together these used 1.8 vCPU-hours."]}}